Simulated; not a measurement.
{"formula": "W3Al8", "space_group": "C2/m", "property": "optical response and colour of a metal", "method": {"name": "r²SCAN", "program": "dft", "known_error": "In our tests on 21 metals, its reflectance near 633 nm missed the measured one by 4 percentage points in the median, but by 19 to 28 in copper, TiN and AuAl₂, and in an earlier test by 38 in VN."}, "notes": ["The spectrum is that of independent particles, without local fields or spin–orbit coupling. The free electrons' damping isn't calculated, but taken as 0.1 eV. The transitions between bands are smeared by 0.1 eV, and their lifetimes, which would smooth peaks and dips, are left out.", "A reflectance is a flat surface's at normal incidence, and the colour is that of its mirror reflection in daylight. They and ε are means over polarisations. The film is free-standing and has that mean ε, and the sunlight is AM1.5G. The sphere is far smaller than the wavelength, and a value for a range is a mean over photon energy."], "structure": {"cell": {"a": 9.111, "b": 3.659, "c": 10.019, "beta": 101}, "sites": [["W", "2a", 0, 0, 0], ["W", "4i", 0.0947, 0, 0.6575], ["Al", "4i", 0.1859, 0, 0.2765], ["Al", "4i", 0.2722, 0, 0.91], ["Al", "4i", 0.367, 0, 0.5429], ["Al", "4i", 0.4609, 0, 0.1802]], "relaxed_in": "r²SCAN", "starting_structure": "a calculated one, made by putting other elements into a structure from the Materials Project or the Crystallography Open Database and relaxing it with the learned potential PET-OMat"}, "values": {"unscreened_plasma_energy_of_free_electrons_eV": null, "polarisation_of_plasmon_and_onset": "none, as they are those of the mean ε", "lowest_plasmon_eV": null, "interband_onset_eV": null, "reflectance_percent": {"450 nm": 52, "550 nm": 50, "633 nm": 48, "650 nm": 48}, "permittivity_at_633_nm": {"ε1": 24, "ε2": 16}, "interband_ε2": {"0.5 eV": 7.0, "0.75 eV": 7.4, "1 eV": 9.5, "1.25 eV": 16, "1.5 eV": 14, "2 eV": 17, "3 eV": 21, "5 eV": 16}, "colour_CIELAB": {"L*": 76, "a*": -1, "b*": -2, "C*": 2}, "sunlight_absorbed_by_an_opaque_piece_percent": 51, "daylight_through_a_10_nm_film_percent": 18, "width_of_hyperbolic_range_eV": 0.0, "absorption_of_a_small_sphere_in_water_um2_per_um3": {"400 to 700 nm": 5.9, "700 to 1350 nm": 2.1}, "mean_interband_ε2_from_800_to_2500_nm": 11}, "ground_state": {"method": "r²SCAN", "program": "dft", "energy_above_hull_meV_per_atom": 0, "magnetic_order": "none"}, "notes_on_the_results": {"notes": ["In this method it is a semimetal, whose few free carriers depend on how the Fermi level is smeared. Their plasma energy comes out about 0.9 eV (1.1 at 45° from c, 0.9 at 34° from a and 0.7 along b), which is too rough to count as a value, and the plasmon gets none either.", "Up to 8 eV, the mean ε₂ of the transitions between bands has local peaks of 24 at 2.6 eV and 24 at 3.5 eV. It is already over 1 at 0.3 eV, the lowest energy that is looked at, so no onset is given.", "At 633 nm, depending on the polarisation, the reflectance runs from 45 to 54%, a contrast of 9 points.", "The absorption of a small sphere of it in water has no strong, clear peak between 0.5 and 5 eV, but rises to 33 μm² per μm³ by 5 eV. The sphere's plasmon needs ε₁ near −3.5 and a small ε₂.", "From 4.99 eV to 5.51 eV, ε₁ is negative for one polarisation and positive for another, and that is the widest of several such stretches. But to count as hyperbolic it has to be larger in size than ε₂ in both, and no such range is 0.05 eV wide. Within that stretch it comes nearest at 5.24 eV, where ε is −5.5 + 16i at 11° from c and 2.1 + 13i at 22° from a."]}, "run_times": {"this_property": ["r²SCAN single point with independent-particle optics (11 atoms, 384 k-points, 192-point k-mesh for the optics, 101 bands, k·p interpolation between the k-points): 19 s on 16 vCPUs (AMD EPYC)."]}}